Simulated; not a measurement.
{"formula": "Ba3P6O6N8", "space_group": "P-3", "property": "band gap under pressure", "method": {"name": "r²SCAN, from cells of slightly less and more volume with the shape and atoms relaxed, at 0 K", "program": "dft", "known_error": "In our tests of r²SCAN on nine mostly stiff crystals without moments, the gap's dE/d ln V was on average 1.0 eV from the measured one and its dE/dP 7 meV per GPa, though a soft crystal's error per GPa can be many times that."}, "notes": ["The remaining notes are on the crystal's structure and ground state.", "The gap in r²SCAN is typically 20 to 30% too narrow, by our tests."], "values": {"gap_slope_with_pressure_meV_per_GPa": 27.0, "gap_slope_with_log_volume_eV": -2.5, "least_direct_gap_slope_with_log_volume_eV": -4.02, "hydrostatic_bulk_modulus_GPa": 92.5}, "structure": {"cell": {"a": 7.419, "c": 6.333}, "sites": [["Ba", "1a", 0, 0, 0], ["Ba", "2d", "1/3", "2/3", 0.1146], ["P", "6g", 0.1763, 0.4002, 0.6027], ["O", "6g", 0.0772, 0.3679, 0.8211], ["N", "2d", "1/3", "2/3", 0.5724], ["N", "6g", 0.0229, 0.3283, 0.4019]], "relaxed_in": "r²SCAN", "starting_structure": "a measured one from the Crystallography Open Database"}, "ground_state": {"method": "r²SCAN", "program": "dft", "energy_above_hull_meV_per_atom": 0, "band_gap_eV": 5.12, "magnetic_order": "none"}, "notes_on_the_results": {"notes": ["With 2% less and more volume (steps of 0.02 in ln V), and the shape and atoms relaxed, the pressure changes by +1.92 and −1.77 GPa, which is a bulk modulus of 92.5 GPa. Each 1% of volume changes a by 0.24% and c by 0.51%.", "The r²SCAN gap changes by +49 meV when squeezed and by −51 meV when stretched, so dE/d ln V is −2.50 eV and dE/dP is 27.0 meV per GPa.", "The least direct gap changes by +78 meV when squeezed and by −83 meV when stretched, so its dE/d ln V is −4.02 eV and its dE/dP is 43.5 meV per GPa."]}, "run_times": {"this_property": ["r²SCAN relaxation in a fixed cell, 5 runs (23 atoms, 150 k-points): from 9 s (3 steps) to 18 s (6 steps) on 16 vCPUs (AMD EPYC), summing to 64 s.", "r²SCAN single point with band energies, 3 runs (23 atoms, 36 k-points, bands at 29 k-points): 7 to 8 s each on 16 vCPUs (AMD EPYC), summing to 23 s.", "Together these used 23 vCPU-minutes."]}}